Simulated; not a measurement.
{"formula": "LaPdCuSn2", "space_group": "P2_1/m", "property": "electric field gradients and quadrupole couplings", "method": {"name": "r²SCAN", "program": "our DFT code", "known_error": "In our tests on 74 crystals, 83 quadrupole couplings of various elements lay typically 10% from the measured ones, and within 25% four times in five, though small ones can be far off."}, "notes": ["The gradients are for atoms at rest. Vzz is the tensor's principal value of largest size. A coupling is the size of eQVzz/h, for the isotope's tabulated quadrupole moment Q (Stone, IAEA, INDC(NDS)-0833, 2021). A site's number counts its element's sites in the structure's order.", "Spin–orbit coupling is left out, which can move the gradients at and beside Sn. In our tests it moved some heavy elements' by next to nothing, and Bi's in Bi₂Se₃ by over half.", "The gradient at Pd is what is left of large parts that cancel. In our repeats of gradients over 0.3 × 10²¹ V/m² that passed our other checks, our DFT code's and VASP's sizes differed by over a quarter at 3 of 36 sites of Pd and 12 of 55 of Pt."], "caution": "Some of these results are doubtful; see the notes after them.", "structure": {"cell": {"a": 4.536, "b": 4.499, "c": 10.845, "beta": 91.06}, "sites": [["La", "2e", 0.2379, 0.25, 0.2375], ["Pd", "2e", 0.2529, 0.25, 0.6347], ["Cu", "2e", 0.7957, 0.25, 0.9999], ["Sn", "2e", 0.2842, 0.25, 0.8785], ["Sn", "2e", 0.7485, 0.25, 0.5006]], "relaxed_in": "r²SCAN", "starting_structure": "a calculated one from the Open Quantum Materials Database"}, "values": {"sites": {"La": {"Vzz_1e21_V_per_m2": 6.02, "asymmetry": 0.04, "isotope": "139La", "quadrupole_coupling_size_MHz": 30.0, "highest_NQR_line_MHz": 6.42}, "Pd": {"Vzz_1e21_V_per_m2": -1.82, "asymmetry": 0.28, "isotope": "105Pd", "quadrupole_coupling_size_MHz": 29.1, "highest_NQR_line_MHz": 8.6}, "Cu": {"Vzz_1e21_V_per_m2": -1.32, "asymmetry": 0.31, "Vzz_axis": "along c", "isotope": "63Cu", "quadrupole_coupling_size_MHz": 7.02, "highest_NQR_line_MHz": 3.56}, "Sn1": {"Vzz_1e21_V_per_m2": 3.92, "asymmetry": 0.67}, "Sn2": {"Vzz_1e21_V_per_m2": -14.5, "asymmetry": 0.07}}}, "ground_state": {"method": "r²SCAN", "program": "our DFT code", "energy_above_hull_meV_per_atom": 0, "magnetic_order": "none"}, "notes_on_the_results": {"notes": ["By Löwdin's projections, Cu's d orbitals hold 9.73 electrons, and dxy + dx²−y² − (dxz + dyz)/2 − dz² is 0.00, with z along the axis of Vzz. These counts move charge from anions to cations, so they compare only between sites with like neighbours, and to about 0.03 electron. A positive imbalance makes Vzz more positive, but uneven p orbitals, which aren't counted, often outweigh it.", "At La, Pd, Sn1 and Sn2, a coarser mesh of k-points may change the gradient by up to a quarter, or by 0.04 × 10²¹ V/m² where it is small."]}, "run_times": {"this_property": ["Our DFT code, r²SCAN single point with electric field gradients, 2 runs (10 atoms): 27 s (800 k-points) and 50 s (1,800 k-points) on 16 vCPUs (AMD EPYC).", "Our DFT code, r²SCAN single point (10 atoms, 384 k-points): 23 s on 16 vCPUs (AMD EPYC).", "Together these used 27 vCPU-minutes."]}}